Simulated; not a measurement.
{"material": "amorphous SiO₂/largely crystalline HfO₂ with an oxide layer of 75% V and 25% Y", "family": "dipole layers between amorphous silica and largely crystalline hafnia", "design": {"dopant": "V", "codopant": "Y", "share": 25}, "added_cations_1e14_per_cm2": {"V": 5.44, "Y": 1.81}, "method": "Learned potentials made this structure. NEP89 quenched the two films, and PET-MAD relaxed them, and then, with every mass set to 25 u, melted the middle of the stack at 5000 K, held it at 3200 K for 4.5 ps, cooled it to 1400 K in 9 ps and then to 100 K, and relaxed it. r²SCAN at 500 eV (PAW, Γ point, dipole correction) then relaxed it for up to 12 steps, towards 0.12 eV/Å. Atoms tagged 0 stayed where the potentials put them, and those tagged 2 moved as one body. The undoped stacks' and crystalline oxides' values were calculated beforehand in the DFT code, with the same PAW files. A threshold shift is the vacuum step of a blank, which is the same stack with a layer of HfO₂, less this stack's.", "check_against_measurements": "This method missed its check: for six elements, differences between mean shifts were 0.32 V off, where 0.25 was allowed and predicting no change gives 0.44. That supports a large change's direction, and not its size. The other quantities are unchecked. No measured shift was compared for V. Measured with Y alone, in other stacks: −0.14 V for 0.1 nm of its oxide, and −0.22 V for 0.7 nm (Zheng et al., IEEE Transactions on Electron Devices, 2022).", "limits": "There is no silicon channel, gate metal or fixed charge, and the layer was put at the interface by hand. The potentials have no explicit long-range electrostatics. PET-MAD's energies favour large dipoles more than r²SCAN's do, so it probably exaggerates differences between layers. The slab's free faces can set its gap. The melt's height is fixed by an assumed volume for each oxide, which the added thickness mostly repeats.", "note": "This is one small glass. Its step scatters from glass to glass by 0.6 to 1.2 V, depending on the layer, so only the mean of many is a prediction. A state's shares are as the DFT code divides it among the atoms, and another division would give other shares.", "zero_of_the_shifts": "The blank only adds HfO₂ to HfO₂, which should shift nothing, yet its vacuum step lies 0.26 ± 0.05 V from that of the stack with no layer, for an unknown cause. So the zero of these shifts is unsure by about that much, and those from the blank were mostly more negative than the measured ones.", "threshold_shift_of_all_cells_V": {"mean": -0.318, "standard_error": 0.074, "cells": 126, "mean_from_the_stack_with_no_layer": -0.05}, "r2SCAN": {"vacuum_step_hafnia_less_silica_eV": -1.154, "slab_gap_eV": 1.562, "highest_filled_state_shares": {"Si": 0.0, "O": 0.94, "Hf": 0.06, "V": 0.0, "Y": 0.0}, "lowest_empty_state_shares": {"Si": 0.0, "O": 0.23, "Hf": 0.03, "V": 0.74, "Y": 0.0}, "threshold_shift_V": 0.303, "largest_force_left_eV_per_angstrom": 0.117, "dopants": {"V": {"effective_coordination_number": 3.75, "oxygen_bond_angstrom": 1.727, "share_of_its_oxygens_on_Si": 0.0, "share_of_its_oxygens_on_Hf": 0.62}, "Y": {"effective_coordination_number": 4.72, "oxygen_bond_angstrom": 2.201, "share_of_its_oxygens_on_Si": 0.4, "share_of_its_oxygens_on_Hf": 0.3}}, "Si_O_Si_bridges": 46, "oxygens_on_one_Si": 4, "O_O_bonds": 0}, "structure_from_the_learned_potentials": {"cell_angstrom": [10.5, 10.5, 30.0], "elements": "Si O Si O O O O O O Si O O O O Si Si O Si O Si O O O O Si O Si Si O O Si O O Si Si Si O O O Si O Si O O O Si Si Si Si O O O O O O O O O O O Si Si O O Si O O Si O O O O O O O Hf Hf O O Hf O O O Hf O O Hf O Hf O O Hf O Hf O O Hf Hf O O Hf O O Hf O O O O Hf Hf Hf O O O O O Hf O Hf O O O O O O O O Hf Hf O O O Hf Hf Hf O O O O O O Hf Hf O O O O V V O Y V O V O V O O O O O O O Y O O O O V O", "tags": "00010100001101010001111001111001111101100101001000011001000111011110001111212111112121212121211111221211212122221112212222211211122122121222122211111111111111111111111111", "positions_angstrom": [[9.522, 5.212, 6.516], [1.116, 10.161, 7.727], [8.882, 2.516, 6.51], [1.969, 9.685, 11.795], [2.77, 6.05, 5.684], [8.222, 3.132, 12.467], [8.828, 3.955, 5.733], [6.67, 3.954, 9.083], [2.35, 8.626, 5.802], [1.227, 9.735, 6.137], [0.18, 7.849, 12.514], [9.498, 5.433, 12.569], [7.623, 1.512, 6.243], [4.502, 8.377, 10.078], [9.323, 7.994, 6.456], [3.371, 4.43, 9.26], [2.025, 3.406, 5.422], [4.542, 7.228, 8.967], [2.175, 1.933, 7.472], [2.943, 0.304, 11.154], [8.407, 1.156, 10.743], [0.782, 1.81, 9.657], [2.501, 1.802, 11.628], [5.944, 7.46, 8.148], [6.15, 8.318, 6.768], [4.492, 10.482, 11.58], [9.355, 6.99, 12.159], [10.066, 8.006, 9.563], [2.862, 0.29, 9.53], [8.635, 5.38, 7.884], [1.447, 2.0, 6.015], [6.835, 9.617, 10.427], [6.126, 2.291, 11.026], [6.621, 7.836, 13.561], [9.388, 4.023, 11.8], [1.425, 2.757, 10.843], [1.71, 0.561, 5.294], [4.25, 3.108, 9.488], [5.643, 8.264, 12.352], [3.375, 7.465, 6.252], [9.518, 6.581, 5.674], [7.44, 1.839, 11.875], [7.717, 8.217, 6.348], [4.236, 5.77, 9.638], [3.365, 7.484, 7.878], [2.111, 4.739, 6.398], [1.546, 8.11, 11.629], [8.258, 4.146, 8.859], [6.875, 0.624, 7.409], [3.033, 4.495, 7.693], [9.944, 7.774, 7.962], [5.844, 6.612, 14.304], [0.297, 3.232, 11.881], [5.924, 9.937, 6.861], [8.842, 2.826, 8.108], [9.57, 9.481, 10.021], [4.935, 7.755, 5.797], [0.576, 4.932, 6.896], [10.242, 9.147, 5.768], [1.103, 7.846, 10.062], [8.212, 10.312, 9.874], [5.779, 2.681, 9.508], [5.98, 1.523, 8.401], [9.136, 7.053, 10.532], [5.415, 9.234, 11.081], [9.025, 4.283, 10.252], [8.104, 7.595, 13.012], [1.67, 0.915, 8.625], [10.326, 1.927, 6.138], [8.086, 10.448, 8.254], [2.091, 4.127, 10.223], [2.721, 7.159, 12.116], [4.102, 4.223, 14.638], [4.69, 8.569, 20.285], [1.46, 4.622, 24.701], [8.513, 0.048, 19.384], [8.465, 6.068, 23.171], [9.0, 9.408, 17.554], [3.479, 7.704, 15.489], [10.452, 7.604, 20.524], [10.145, 4.051, 18.94], [1.811, 8.576, 20.028], [6.708, 2.232, 22.695], [0.077, 2.804, 20.622], [1.453, 2.179, 24.638], [4.892, 3.559, 20.219], [3.208, 3.475, 24.278], [1.393, 6.298, 21.052], [6.71, 3.482, 24.282], [3.708, 5.777, 19.089], [4.963, 9.873, 24.698], [3.165, 2.386, 20.5], [10.206, 7.474, 22.68], [3.185, 7.178, 20.575], [7.089, 9.154, 19.763], [6.567, 6.029, 19.174], [5.718, 7.622, 16.289], [1.392, 0.064, 19.076], [6.713, 10.202, 22.884], [8.465, 9.88, 24.696], [6.628, 2.514, 20.57], [3.213, 4.946, 22.886], [5.085, 1.056, 21.007], [6.506, 7.43, 20.608], [10.209, 10.201, 22.874], [2.182, 3.412, 16.348], [3.207, 2.225, 22.69], [1.861, 6.198, 17.206], [4.963, 0.816, 23.176], [10.212, 8.728, 24.264], [1.46, 0.813, 23.163], [10.201, 2.228, 22.684], [9.996, 1.431, 19.109], [8.39, 3.698, 20.82], [1.731, 3.654, 21.132], [8.461, 2.186, 24.647], [4.963, 6.064, 23.174], [8.521, 6.52, 20.91], [3.214, 8.727, 24.268], [6.723, 7.48, 22.689], [3.216, 7.473, 22.685], [3.214, 10.198, 22.877], [4.957, 4.625, 24.706], [1.687, 5.624, 14.517], [4.362, 3.487, 17.698], [1.462, 7.432, 24.633], [6.718, 1.228, 18.909], [5.172, 10.168, 19.212], [0.396, 2.544, 17.482], [8.472, 7.436, 24.646], [6.712, 4.952, 22.892], [1.426, 1.013, 21.016], [8.46, 0.82, 23.169], [1.462, 6.059, 23.167], [8.436, 4.998, 19.339], [4.955, 2.182, 24.651], [8.227, 1.023, 21.076], [4.968, 7.432, 24.644], [8.462, 4.63, 24.702], [10.211, 4.946, 22.882], [4.96, 6.269, 21.193], [6.718, 8.73, 24.274], [10.208, 3.476, 24.273], [1.463, 9.873, 24.688], [3.382, 0.517, 19.134], [7.771, 7.254, 16.579], [9.656, 6.938, 18.62], [4.223, 3.144, 15.887], [7.154, 2.262, 17.167], [10.342, 4.413, 16.231], [3.672, 6.264, 13.732], [1.947, 7.755, 16.431], [6.442, 8.943, 14.764], [5.025, 4.921, 18.499], [1.747, 2.436, 18.98], [9.268, 7.848, 17.131], [5.258, 9.06, 17.505], [7.008, 0.893, 13.069], [2.135, 8.872, 17.568], [10.05, 9.472, 20.024], [8.774, 2.445, 16.902], [6.124, 2.942, 15.881], [3.966, 1.597, 15.332], [5.888, 0.597, 14.773], [0.177, 7.863, 16.005], [5.258, 5.796, 17.021], [6.957, 0.667, 16.599], [0.931, 0.69, 17.203], [1.388, 4.913, 15.997], [6.999, 3.67, 18.55]]}, "structure_after_r2SCAN": {"cell_angstrom": [10.5, 10.5, 30.0], "elements": "Si O Si O O O O O O Si O O O O Si Si O Si O Si O O O O Si O Si Si O O Si O O Si Si Si O O O Si O Si O O O Si Si Si Si O O O O O O O O O O O Si Si O O Si O O Si O O O O O O O Hf Hf O O Hf O O O Hf O O Hf O Hf O O Hf O Hf O O Hf Hf O O Hf O O Hf O O O O Hf Hf Hf O O O O O Hf O Hf O O O O O O O O Hf Hf O O O Hf Hf Hf O O O O O O Hf Hf O O O O V V O Y V O V O V O O O O O O O Y O O O O V O", "tags": "00010100001101010001111001111001111101100101001000011001000111011110001111212111112121212121211111221211212122221112212222211211122122121222122211111111111111111111111111", "positions_angstrom": [[9.522, 5.212, 6.516], [1.116, 10.161, 7.727], [8.882, 2.516, 6.51], [2.045, 9.637, 11.795], [2.77, 6.05, 5.684], [8.233, 3.1, 12.471], [8.828, 3.955, 5.733], [6.67, 3.954, 9.083], [2.35, 8.626, 5.802], [1.227, 9.735, 6.137], [0.262, 7.795, 12.506], [9.526, 5.402, 12.566], [7.623, 1.512, 6.243], [4.523, 8.351, 10.101], [9.323, 7.994, 6.456], [3.375, 4.42, 9.255], [2.025, 3.406, 5.422], [4.542, 7.228, 8.967], [2.175, 1.933, 7.472], [2.977, 0.285, 11.143], [8.429, 1.141, 10.719], [0.777, 1.799, 9.654], [2.504, 1.774, 11.626], [5.944, 7.46, 8.148], [6.15, 8.318, 6.768], [4.534, 10.489, 11.524], [9.437, 6.954, 12.128], [10.134, 7.996, 9.558], [2.865, 0.288, 9.521], [8.635, 5.38, 7.884], [1.447, 2.0, 6.015], [6.872, 9.581, 10.415], [6.152, 2.278, 11.025], [6.721, 7.796, 13.519], [9.394, 3.992, 11.798], [1.433, 2.732, 10.84], [1.71, 0.561, 5.294], [4.261, 3.108, 9.5], [5.692, 8.282, 12.376], [3.375, 7.465, 6.252], [9.518, 6.581, 5.674], [7.464, 1.802, 11.866], [7.717, 8.217, 6.348], [4.238, 5.764, 9.63], [3.365, 7.484, 7.878], [2.111, 4.739, 6.398], [1.635, 8.059, 11.638], [8.258, 4.146, 8.859], [6.875, 0.624, 7.409], [3.033, 4.495, 7.693], [9.944, 7.774, 7.962], [6.019, 6.514, 14.23], [0.302, 3.201, 11.876], [5.924, 9.937, 6.861], [8.842, 2.826, 8.108], [9.608, 9.463, 10.017], [4.935, 7.755, 5.797], [0.576, 4.932, 6.896], [10.242, 9.147, 5.768], [1.173, 7.829, 10.063], [8.242, 10.287, 9.867], [5.79, 2.676, 9.512], [5.98, 1.523, 8.401], [9.228, 7.01, 10.504], [5.451, 9.224, 11.084], [9.021, 4.265, 10.256], [8.185, 7.605, 12.919], [1.67, 0.915, 8.625], [10.326, 1.927, 6.138], [8.086, 10.448, 8.254], [2.096, 4.103, 10.218], [2.795, 7.106, 12.17], [4.409, 4.073, 14.745], [5.01, 8.312, 20.337], [1.776, 4.354, 24.756], [8.835, -0.225, 19.444], [8.782, 5.799, 23.226], [9.447, 9.153, 17.641], [3.737, 7.489, 15.476], [10.761, 7.321, 20.576], [10.467, 3.779, 19.024], [2.108, 8.295, 20.047], [7.025, 1.964, 22.75], [0.399, 2.514, 20.686], [1.77, 1.911, 24.693], [5.208, 3.284, 20.256], [3.525, 3.207, 24.332], [1.722, 6.041, 21.106], [7.026, 3.214, 24.336], [4.07, 5.558, 19.115], [5.28, 9.605, 24.753], [3.489, 2.119, 20.563], [10.523, 7.206, 22.735], [3.503, 6.925, 20.626], [7.392, 8.886, 19.776], [6.885, 5.768, 19.23], [5.974, 7.458, 16.271], [1.707, -0.209, 19.126], [7.03, 9.933, 22.939], [8.782, 9.611, 24.75], [6.927, 2.255, 20.633], [3.53, 4.678, 22.941], [5.409, 0.788, 21.062], [6.824, 7.174, 20.67], [10.526, 9.933, 22.929], [2.49, 3.167, 16.395], [3.524, 1.956, 22.745], [2.228, 5.956, 17.224], [5.28, 0.548, 23.23], [10.53, 8.46, 24.319], [1.777, 0.545, 23.218], [10.518, 1.96, 22.739], [10.337, 1.14, 19.155], [8.677, 3.441, 20.888], [2.038, 3.377, 21.201], [8.778, 1.918, 24.702], [5.28, 5.796, 23.229], [8.837, 6.251, 20.96], [3.531, 8.459, 24.323], [7.04, 7.212, 22.744], [3.533, 7.205, 22.74], [3.532, 9.929, 22.932], [5.274, 4.357, 24.761], [1.949, 5.367, 14.528], [4.704, 3.281, 17.714], [1.779, 7.163, 24.688], [7.039, 0.984, 18.949], [5.485, 9.913, 19.27], [0.755, 2.294, 17.542], [8.789, 7.168, 24.701], [7.029, 4.684, 22.947], [1.736, 0.742, 21.068], [8.777, 0.552, 23.224], [1.779, 5.791, 23.222], [8.755, 4.711, 19.397], [5.272, 1.914, 24.706], [8.547, 0.754, 21.123], [5.285, 7.164, 24.699], [8.779, 4.362, 24.757], [10.528, 4.678, 22.936], [5.279, 6.017, 21.245], [7.035, 8.461, 24.329], [10.525, 3.208, 24.328], [1.78, 9.605, 24.743], [3.69, 0.247, 19.215], [8.027, 7.124, 16.597], [9.945, 6.669, 18.64], [4.512, 2.939, 15.948], [7.525, 1.993, 17.236], [10.664, 4.227, 16.323], [3.858, 6.094, 13.677], [2.229, 7.519, 16.447], [6.623, 8.826, 14.785], [5.395, 4.737, 18.512], [2.077, 2.18, 19.044], [9.571, 7.595, 17.166], [5.512, 8.862, 17.521], [7.068, 0.808, 13.034], [2.428, 8.615, 17.602], [10.331, 9.188, 20.143], [9.129, 2.257, 16.962], [6.449, 2.625, 15.952], [4.252, 1.399, 15.358], [6.212, 0.503, 14.894], [0.466, 7.559, 16.023], [5.6, 5.61, 17.044], [7.433, 0.389, 16.665], [1.286, 0.446, 17.244], [1.707, 4.681, 16.036], [7.329, 3.419, 18.578]]}, "run_times": ["melt and quench of 2 cells with the learned potential PET-MAD, 64 runs (170 atoms): 2,615 to 6,395 s each on 4 vCPUs (AMD EPYC, Intel Xeon).", "r²SCAN relaxation, 128 runs (170 atoms): 99 to 728 s each on 16 vCPUs (AMD EPYC, Intel Xeon).", "HSE06 single point, 4 runs (170 atoms): 606 to 1,028 s each on 16 vCPUs (AMD EPYC, Intel Xeon)."]}